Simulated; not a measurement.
{"formula": "HfS2", "space_group": "P2_1/m", "property": "surface energy and band edges", "of": {"face": "(0 0 1)", "termination": "S, with Hf at 1.30 Å beneath it as cut"}, "method": {"name": "r²SCAN on a slab, with HSE06 for the band edges that are marked so", "program": "dft", "known_error": "In our tests on ten faces, ionisation energies were on average 0.4 eV off in HSE06 and 0.8 in r²SCAN, and up to 1.1 and 1.7 too low (MgO), and seven faces' affinities 0.3 and 0.4 eV off on average, and up to 0.9 and 1.2; the surface energy is untested."}, "notes": ["The cut breaks 10.4 Hf–S (2.54 Å) bonds per nm², for the two new faces together.", "The slab is bare and stoichiometric. A learned potential (PET-OMat) chose its cut and starting positions, from which r²SCAN relaxed it, with its middle held. A reconstruction may have been missed.", "The values leave out spin–orbit coupling.", "The remaining notes are on the crystal's structure and ground state.", "The gap in r²SCAN is typically 20 to 30% too narrow, by our tests."], "caution": "Some of these results are doubtful; see the notes after them.", "values": {"surface_energy_J_per_m2": 0.28, "ionisation_energy_eV": 6.9, "electron_affinity_eV": 5.44, "ionisation_energy_hse06_eV": 7.25, "electron_affinity_hse06_eV": 5.29, "gap_at_face_eV": 1.46, "tensile_surface_stress_averaged_over_directions_N_per_m": 2.1, "outer_atoms_move_out_from_slab_middle_A": {"S": 0.16}}, "structure": {"cell": {"a": 5.064, "b": 3.813, "c": 6.559, "beta": 107.84}, "sites": [["Hf", "2e", 0.1412, 0.25, 0.274], ["S", "2e", 0.7253, 0.25, 0.4321], ["S", "2e", 0.7335, 0.25, 0.9334]], "relaxed_in": "r²SCAN", "starting_structure": "a calculated one from the Alexandria database", "slab": {"atoms": 24, "thickness_A": 25.0, "surface_cell": {"a": 3.81, "b": 5.06, "gamma": 90.0}}}, "ground_state": {"method": "r²SCAN", "program": "dft", "energy_above_hull_meV_per_atom": 80, "magnetic_order": "none"}, "notes_on_the_results": {"notes": ["Relaxing moves S atoms by up to 1.0 Å, so the values are of a face that has rearranged, and may no longer end as it was cut.", "The remaining notes are on the crystal's structure and ground state.", "The crystal lies 80 meV per atom above another structure of this formula, one from the Materials Project in space group P-3m1."]}, "run_times": {"this_property": ["The learned potential PET-OMat, first guess at the structure, which DFT may not use (6 atoms): 9 s on 4 vCPUs (AMD EPYC).", "The learned potential PET-OMat, screening and relaxations of candidate slabs, 3 runs (at most 128 atoms): from 39 s (1 face) to 2.0 min (14 faces) on 16 vCPUs (AMD EPYC), summing to 3.6 min.", "r²SCAN relaxation in a fixed cell, 6 runs (cell with vacuum): from 9 s (18 atoms, 15 k-points, 4 steps) to 30 s (42 atoms, 10 k-points, 6 steps) on 16 vCPUs (AMD EPYC), summing to 1.7 min.", "r²SCAN single point, 9 runs: from 6 s (6 atoms, 96 k-points) to 39 s (24 atoms, 24 k-points, cell with vacuum) on 4 vCPUs, summing to 2.9 min.", "r²SCAN single point, 3 runs (cell with vacuum): from 14 s (30 atoms, 24 k-points) to 30 s (42 atoms, 18 k-points) on 16 vCPUs (AMD EPYC), summing to 61 s.", "r²SCAN single point with band energies, 3 runs (cell with vacuum): from 23 s (24 atoms, 24 k-points, bands at 33 k-points) to 57 s (42 atoms, 18 k-points, bands at 21 k-points) on 16 vCPUs (AMD EPYC), summing to 1.8 min.", "r²SCAN single point with band energies, 2 runs (6 atoms, bands at 1 k-point): 10 s (64 k-points) and 11 s (120 k-points) on 4 vCPUs (Intel Xeon).", "HSE06 single point with band energies (6 atoms, 120 k-points, bands at 7 k-points): 20 s on 16 vCPUs (AMD EPYC).", "HSE06 single point, 3 runs (cell with vacuum): from 23 s (18 atoms, 12 k-points) to 74 s (30 atoms, 8 k-points) on 16 vCPUs (AMD EPYC), summing to 2.1 min.", "Together these used 3.1 vCPU-hours.", "These runs were for 3 cuts of its faces together."]}}